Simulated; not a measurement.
{"formula": "Rh2TiAl", "space_group": "I4/mmm", "property": "plasma frequency and Fermi velocity", "method": {"name": "r²SCAN", "program": "The DFT code and BoltzTraP2 26.3.1", "known_error": "In our tests on 28 metals, its plasma frequencies missed the measured ones by 13% in the median and were mostly too high, most of all in the magnets Fe and FeSn, at 1.7 and 2.6 times the measured."}, "notes": ["BoltzTraP2 interpolated the bands from 834 irreducible k-points. The sums over the Fermi surface are at 300 K, without spin–orbit coupling. The plasma frequency is Drude's, unscreened. All electrons are taken to have one mean free path λ, which isn't calculated. Correlations that make electrons heavier are left out."], "caution": "Some of these results are doubtful; see the notes after them.", "values": {"plasma_frequency_eV": 4.38, "rms_fermi_velocity_1e5_m_per_s": 5.74, "resistivity_times_mean_free_path_1e-16_ohm_m2": 14.8, "lowest_plasma_frequency_eV": 1.65, "highest_plasma_frequency_eV": 7.22, "resistivity_times_mean_free_path_along_best_axis_1e-16_ohm_m2": 5.59, "resistivity_times_mean_free_path_along_worst_axis_1e-16_ohm_m2": 86.8}, "structure": {"cell": {"a": 4.134, "c": 6.566}, "sites": [["Rh", "4d", 0, 0.5, 0.25], ["Ti", "2a", 0, 0, 0], ["Al", "2b", 0, 0, 0.5]], "relaxed_in": "r²SCAN", "starting_structure": "a calculated one from the Open Quantum Materials Database"}, "ground_state": {"method": "r²SCAN", "program": "dft", "energy_above_hull_meV_per_atom": 0, "magnetic_order": "none"}, "notes_on_the_results": {"notes": ["The plasma frequency is 1.65 eV in the ab plane and 7.22 along c, with a root mean square of 4.38. On their own k-mesh, these sums have 0.31 states per eV and atom at the Fermi level.", "The resistivity times λ is 86.8 × 10⁻¹⁶ Ω m² in the ab plane and 5.59 along c, with a harmonic mean of 14.8.", "Its free electrons move almost only along one direction. Such a metal often opens a gap by a Peierls distortion, which needs a larger cell or less symmetry than the relaxation allows."]}, "run_times": {"this_property": ["r²SCAN single point with band energies, 5 runs (4 atoms, 800 k-points): from 7 s (bands at 126 k-points) to 14 s (bands at 834 k-points) on 4 vCPUs (AMD EPYC), summing to 51 s.", "BoltzTraP2, band interpolation and Boltzmann transport, 3 runs (4 atoms, 5 bands): from 8 s (126 irreducible k-points) to 14 s (834 irreducible k-points) on 4 vCPUs (AMD EPYC), summing to 34 s.", "Together these used 5.7 vCPU-minutes."]}}